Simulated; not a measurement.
{"material": "amorphous Si₅₇H₃₀N₁₃ at 2.088 g/cm³", "family": "covalent amorphous films", "design": {"base": "Si", "second": "H", "second_percent": 30, "third": "N", "third_percent": 13, "fourth": null, "fourth_percent": 0, "packing": 91}, "nominal_atomic_percent": {"H": 30.0, "N": 13.0, "Si": 57.0}, "method": "One cell of this glass, which learned potentials quenched from the melt and DFT then relaxed. One cell's values scatter about the glass's. Springs hindered gas molecules from forming while it was hot, and where there is Si they also hinder any O from bonding to C or H. The density is an input. So fast a quench leaves far more dangling bonds than a real film has, and the composition may really crystallise or unmix. VASP then calculated the cells in r²SCAN+rVV10 at one k-point, without spin. A cell counts as relaxed if no force is over 0.15 eV/Å. A learned potential proposes how the ions follow a strain or a field, and directions in which it slides are pinned. That can leave one cell's modulus a fifth too high. The moduli are Voigt's averages, an upper bound. Neighbours are counted within 0.4 Å of the sum of their covalent radii but not across four-membered rings, and their means are over the atoms other than hydrogen. The mean bond length averages each kind of bond's median, and leaves out bonds to hydrogen. The formation energy is from the elements' crystals and molecules, whose runs had their own cutoff and k-meshes, with no correction. The electrons' responses are plain r²SCAN's. The spectrum is of independent electrons on a finer mesh, with the empty bands raised by HSE06's shift. The index is at 633 nm, from ε∞ in a finite field, with that spectrum's dispersion. A defect's absorption can pull a cell's index below √ε∞.", "check_against_measurements": {"summary": "Against measurements on deposited films, at their measured densities, this method's mean error, and its root-mean-square error in a change, were: Young's modulus 15% high and 31% (9 cases, and 4 with no value); index 31% high and 76% (10 cases, and 7 with no value); dielectric constant κ 4% low and 23% (13 cases, and 1 with no value). Over amorphous materials of all sorts, they were 1% high and 2% for 50 bond lengths, and 1% high and 13% for 53 coordination numbers. The index did no better than predicting no change. No formation energy or thermal conductivity was compared.", "properties": {"Young's modulus": {"bar": "missed, with an error in a change of 31%, against a bar of 22% and 143% for predicting no change", "least_change_taken_as_resolved": "37%"}, "dielectric constant κ": {"bar": "missed, with an error in a change of 23%, against a bar of 15% and 40% for predicting no change", "least_change_taken_as_resolved": "27%"}, "mean bond length": {"bar": "missed, with an error in a change of 2.7% among films, against a bar of 2% and 22% for predicting no change", "least_change_taken_as_resolved": "4%"}, "mean coordination number": {"bar": "missed, with an error in a change of 13% (15% among films), against a bar of 10% and 69% for predicting no change", "least_change_taken_as_resolved": "17%"}}, "failed": {"refractive index": "an error in a change of 76%, against a bar of 3.5% and 18% for predicting no change"}}, "atoms_in_the_cell": {"H": 39, "N": 17, "Si": 74}, "density_g_per_cm3": 2.088, "youngs_modulus_gpa": 74.126, "mean_coordination": 3.802, "mean_bond_length_angstrom": 2.17, "formation_energy_ev_per_atom": -0.076, "pressure_gpa": 1.484, "bulk_modulus_gpa": 52.56, "shear_modulus_gpa": 29.3, "hse06_gap_between_levels_at_gamma_ev": 0.696, "failures": ["It gave no response to a field. Its ε∞ was very uneven or far too large, as a level in the gap can make it, and is left out."], "structure_from_the_learned_potential": {"cubic_cell_side_angstrom": 12.328, "positions_angstrom": {"H": [[1.954, 7.261, 3.66], [1.434, 5.361, 1.774], [7.904, 7.484, 0.432], [3.435, 8.871, 5.141], [8.434, 4.676, 3.95], [0.855, 0.8, 11.591], [8.092, 11.922, 7.495], [4.49, 1.673, 9.253], [5.113, 10.653, 1.421], [1.428, 3.146, 12.028], [6.092, 4.627, 4.598], [3.757, 1.689, 3.847], [5.73, 11.622, 2.602], [11.61, 7.8, 2.485], [3.072, 9.08, 11.558], [10.771, 0.964, 5.764], [3.717, 4.238, 4.995], [2.535, 0.381, 9.641], [9.655, 10.655, 1.694], [5.678, 11.539, 11.984], [1.322, 2.547, 1.759], [5.132, 8.693, 4.374], [9.301, 10.23, 8.043], [5.487, 3.98, 2.083], [1.907, 2.888, 4.821], [2.437, 5.059, 6.506], [7.805, 9.752, 1.083], [6.753, 8.843, 5.642], [0.544, 9.177, 0.193], [4.259, 1.678, 10.788], [5.401, 2.448, 4.959], [1.153, 9.447, 3.299], [0.987, 7.186, 11.995], [9.347, 7.996, 3.326], [0.877, 4.159, 3.37], [3.391, 9.026, 2.153], [4.709, 6.124, 5.943], [6.72, 6.85, 4.635], [3.71, 0.19, 2.293]], "N": [[2.422, 5.343, 1.998], [8.047, 10.053, 3.63], [3.492, 6.485, 11.857], [7.359, 7.196, 10.267], [6.039, 5.673, 0.523], [4.435, 6.341, 3.548], [6.456, 7.999, 2.349], [7.34, 9.986, 10.658], [5.109, 9.004, 9.295], [5.303, 5.082, 10.2], [10.998, 10.127, 3.804], [5.621, 10.663, 2.297], [5.52, 8.33, 12.059], [4.664, 3.738, 2.629], [2.324, 2.483, 1.893], [3.927, 3.818, 0.029], [3.323, 8.136, 1.668]], "Si": [[3.83, 8.078, 0.031], [11.432, 1.678, 2.566], [2.997, 6.793, 2.728], [0.056, 10.523, 0.602], [11.517, 3.329, 7.721], [4.161, 7.997, 8.188], [7.279, 2.248, 8.641], [2.543, 1.565, 4.651], [7.787, 5.751, 6.809], [9.324, 9.624, 6.685], [4.734, 4.707, 4.047], [5.688, 7.476, 3.787], [3.103, 1.048, 1.253], [6.373, 1.416, 4.544], [4.156, 11.257, 6.953], [0.293, 10.487, 9.533], [10.591, 7.208, 3.4], [6.491, 7.328, 0.789], [10.852, 11.047, 11.177], [2.513, 11.164, 10.268], [8.685, 0.954, 7.415], [8.778, 4.228, 5.325], [5.021, 2.369, 8.05], [11.777, 3.808, 3.448], [5.96, 11.734, 5.61], [10.022, 0.915, 10.922], [0.745, 0.324, 3.76], [0.155, 10.496, 2.95], [5.489, 6.249, 7.192], [10.635, 1.32, 8.625], [0.936, 4.174, 11.1], [6.84, 2.208, 0.154], [6.405, 11.481, 10.675], [4.665, 10.712, 9.233], [8.188, 4.393, 8.636], [2.437, 5.082, 7.995], [11.94, 0.043, 5.795], [1.177, 3.422, 8.905], [9.535, 10.815, 3.16], [3.271, 3.897, 1.641], [7.457, 4.635, 0.086], [6.286, 8.564, 10.51], [0.521, 8.614, 6.336], [11.267, 10.196, 5.546], [9.095, 7.44, 10.693], [9.699, 5.823, 0.028], [7.505, 10.071, 5.302], [10.406, 2.38, 0.434], [2.115, 7.108, 9.049], [11.402, 6.789, 5.565], [7.686, 1.098, 10.65], [4.666, 5.252, 11.802], [9.535, 7.328, 6.912], [6.996, 9.643, 2.323], [8.511, 1.875, 5.308], [1.688, 12.078, 12.265], [7.004, 5.464, 10.223], [0.185, 8.329, 8.611], [11.122, 4.417, 5.621], [3.407, 1.114, 6.801], [10.316, 5.235, 2.256], [1.897, 6.302, 11.206], [2.929, 9.223, 6.484], [1.855, 1.273, 8.465], [8.993, 9.678, 10.996], [0.051, 12.274, 8.055], [4.641, 4.626, 8.613], [10.406, 4.678, 9.188], [10.578, 7.01, 8.955], [8.721, 3.57, 1.8], [4.547, 2.187, 12.146], [7.466, 1.684, 2.402], [9.414, 0.818, 3.39], [10.983, 4.203, 11.383]]}}, "structure_relaxed_by_dft": {"cubic_cell_side_angstrom": 12.328, "positions_angstrom": {"H": [[1.945, 7.274, 3.634], [1.411, 5.349, 1.809], [7.935, 7.578, 0.389], [3.424, 8.792, 5.089], [8.49, 4.667, 3.944], [0.825, 0.82, 11.567], [8.497, 11.805, 7.525], [4.524, 1.661, 9.247], [5.199, 11.117, 1.586], [1.428, 3.132, 12.06], [6.101, 4.625, 4.569], [3.688, 1.734, 3.853], [5.338, 11.291, 3.228], [11.548, 7.847, 2.458], [3.077, 9.095, 11.531], [10.78, 0.965, 5.792], [3.717, 4.217, 4.972], [2.614, 0.428, 9.702], [9.615, 10.62, 1.695], [5.669, 11.519, 11.985], [1.287, 2.551, 1.821], [5.158, 8.683, 4.372], [9.305, 10.038, 8.197], [5.492, 3.9, 2.053], [1.814, 2.892, 4.906], [2.447, 5.057, 6.504], [7.569, 9.976, 1.076], [6.685, 8.911, 5.681], [0.553, 9.193, 0.209], [4.169, 1.687, 10.768], [5.398, 2.445, 4.969], [1.133, 9.443, 3.389], [0.987, 7.151, 12.022], [9.284, 7.977, 3.396], [0.904, 4.141, 3.377], [3.532, 9.019, 2.142], [4.705, 6.119, 5.922], [6.734, 6.833, 4.623], [3.701, 0.228, 2.301]], "N": [[2.414, 5.353, 1.974], [7.993, 10.069, 3.657], [3.513, 6.495, 11.835], [7.39, 7.189, 10.234], [6.076, 5.693, 0.486], [4.442, 6.337, 3.527], [6.474, 8.013, 2.335], [7.331, 9.989, 10.599], [5.103, 8.993, 9.271], [5.337, 5.086, 10.174], [10.966, 10.145, 3.82], [5.45, 10.647, 2.449], [5.54, 8.326, 12.022], [4.647, 3.741, 2.599], [2.298, 2.493, 1.834], [3.933, 3.832, 12.325], [3.371, 8.138, 1.649]], "Si": [[3.861, 8.095, 0.008], [11.401, 1.685, 2.579], [3.0, 6.805, 2.706], [0.066, 10.536, 0.649], [11.607, 3.302, 7.693], [4.159, 7.991, 8.161], [7.287, 2.199, 8.582], [2.493, 1.587, 4.693], [7.802, 5.745, 6.796], [9.295, 9.596, 6.717], [4.734, 4.7, 4.02], [5.709, 7.463, 3.763], [3.085, 1.056, 1.238], [6.341, 1.398, 4.508], [4.161, 11.202, 6.909], [0.227, 10.455, 9.554], [10.558, 7.226, 3.391], [6.531, 7.358, 0.764], [10.853, 11.025, 11.226], [2.455, 11.122, 10.251], [8.745, 0.928, 7.378], [8.79, 4.209, 5.328], [5.024, 2.345, 8.021], [11.788, 3.825, 3.423], [6.179, 11.918, 6.0], [10.03, 0.897, 10.908], [0.719, 0.324, 3.782], [0.153, 10.493, 2.99], [5.502, 6.246, 7.163], [10.662, 1.356, 8.618], [0.969, 4.162, 11.114], [6.814, 2.219, 0.11], [6.386, 11.462, 10.662], [4.642, 10.708, 9.198], [8.207, 4.36, 8.612], [2.478, 5.079, 7.994], [11.933, 0.029, 5.832], [1.242, 3.405, 8.927], [9.49, 10.808, 3.164], [3.257, 3.904, 1.607], [7.457, 4.599, 0.034], [6.311, 8.561, 10.479], [0.51, 8.595, 6.321], [11.233, 10.182, 5.577], [9.138, 7.506, 10.643], [9.719, 5.854, 0.022], [7.479, 10.119, 5.347], [10.443, 2.381, 0.399], [2.115, 7.104, 9.047], [11.41, 6.794, 5.532], [7.675, 1.086, 10.618], [4.694, 5.265, 11.779], [9.548, 7.306, 6.873], [6.887, 9.706, 2.356], [8.48, 1.868, 5.278], [1.666, 12.096, 12.242], [7.051, 5.457, 10.213], [0.159, 8.292, 8.606], [11.145, 4.412, 5.616], [3.418, 1.069, 6.799], [10.319, 5.241, 2.261], [1.908, 6.297, 11.213], [2.921, 9.193, 6.426], [1.905, 1.232, 8.508], [9.061, 9.756, 10.448], [0.069, 12.265, 8.088], [4.685, 4.613, 8.591], [10.437, 4.616, 9.146], [10.578, 6.935, 8.925], [8.764, 3.57, 1.737], [4.521, 2.188, 12.113], [7.426, 1.705, 2.372], [9.371, 0.818, 3.368], [11.007, 4.239, 11.354]]}}, "run_times": ["melt and quenches on learned NEPs in LAMMPS, and an anneal on PET-MAD-S 1.6, 6 runs (126 to 130 atoms): 3,406 to 6,009 s each on 4 vCPUs (AMD EPYC, Intel Xeon).", "r²SCAN+rVV10 relaxation in VASP, 6 runs (126 to 130 atoms): 781 to 1,243 s each on 16 vCPUs (AMD EPYC).", "r²SCAN response to a field in VASP, 4 runs (126 to 130 atoms): 1,390 to 3,103 s each on 16 vCPUs (AMD EPYC, Intel Xeon).", "r²SCAN+rVV10 force constants in VASP, 4 runs (126 to 130 atoms): 647 to 1,317 s each on 16 vCPUs (AMD EPYC, Intel Xeon).", "r²SCAN+rVV10 elastic constants in VASP, 6 runs (126 to 130 atoms): 833 to 1,875 s each on 16 vCPUs (AMD EPYC, Intel Xeon).", "HSE06 levels in VASP, 4 runs (126 to 130 atoms): 123 to 176 s each on 16 vCPUs (AMD EPYC, Intel Xeon).", "r²SCAN optical spectrum in VASP, 4 runs (126 to 130 atoms): 391 to 1,211 s each on 16 vCPUs (AMD EPYC).", "r²SCAN response to a field in VASP (again, by damped steps, as the Born charges had missed their sum rule) (130 atoms): 8,927 s on 16 vCPUs (AMD EPYC)."]}